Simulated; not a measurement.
{"formula": "RbSb2(PO4)(SO4)2", "space_group": "P-1", "property": "relaxed structure and formation energy", "method": {"name": "r²SCAN", "program": "dft", "known_error": "On oxides and halides in our tests, it missed measured formation enthalpies by 0.07 eV per atom and volumes by 1% on average. Its competing phases and elements may have used any of our builds. Put on one zero, their energies agreed within 0.13 meV per atom in nine of ten, but about one magnetic run in fifty ended in another state."}, "notes": ["A learned potential took the relaxation's first steps, and DFT finished it. No distortion of lower symmetry was looked for, except any that an order of spins or orbitals brings, so the crystal may be unstable against one.", "The values with spin–orbit coupling rest on a further run, with no atom moved. All the others leave it out.", "The hull is built from a list of measured and predicted phases of these elements, in the same method. Most of those were relaxed by a learned potential and then loosely by DFT, which in a few left the potential's cell as it was.", "A label such as Sb1 counts that element's sites, in the structure's order.", "Our list of phases has no other structure of this formula, so none was compared.", "The gap in r²SCAN is typically 20 to 30% too narrow, by our tests."], "structure": {"cell": {"a": 5.193, "b": 7.995, "c": 12.93, "alpha": 82.2, "beta": 87.72, "gamma": 86.86}, "sites": [["Rb", "2i", 0.2247, 0.3336, 0.1461], ["Sb", "2i", 0.2798, 0.2352, 0.4627], ["Sb", "2i", 0.3072, 0.1939, 0.8244], ["P", "2i", 0.2338, 0.5332, 0.6397], ["S", "2i", 0.2086, 0.8882, 0.3444], ["S", "2i", 0.2409, 0.7887, 0.0292], ["O", "2i", 0.0035, 0.6983, 0.0701], ["O", "2i", 0.0126, 0.3503, 0.3633], ["O", "2i", 0.0652, 0.1066, 0.6824], ["O", "2i", 0.2123, 0.4244, 0.7474], ["O", "2i", 0.2298, 0.83, 0.4573], ["O", "2i", 0.2439, 0.954, 0.0646], ["O", "2i", 0.2493, 0.435, 0.5469], ["O", "2i", 0.266, 0.788, 0.9172], ["O", "2i", 0.3191, 0.0556, 0.317], ["O", "2i", 0.3577, 0.7637, 0.2849], ["O", "2i", 0.4685, 0.6783, 0.0795], ["O", "2i", 0.4745, 0.637, 0.6409]], "relaxed_in": "r²SCAN", "before_relaxation": {"source": "a calculated one from the Materials Project", "space_group": "P-1", "cell": {"a": 5.246, "b": 8.203, "c": 13.115, "alpha": 82.02, "beta": 87.77, "gamma": 86.78}, "sites": [["Rb", "2i", 0.2244, 0.335, 0.1472], ["Sb", "2i", 0.2803, 0.2391, 0.4634], ["Sb", "2i", 0.3124, 0.1963, 0.824], ["P", "2i", 0.2341, 0.5311, 0.6396], ["S", "2i", 0.2089, 0.8914, 0.3432], ["S", "2i", 0.241, 0.7904, 0.0281], ["O", "2i", 0.005, 0.7015, 0.0685], ["O", "2i", 0.0123, 0.3546, 0.3641], ["O", "2i", 0.0644, 0.1047, 0.6827], ["O", "2i", 0.2142, 0.4255, 0.7473], ["O", "2i", 0.2346, 0.8318, 0.4551], ["O", "2i", 0.2464, 0.9526, 0.0622], ["O", "2i", 0.2507, 0.4328, 0.5484], ["O", "2i", 0.2684, 0.7888, 0.9168], ["O", "2i", 0.3187, 0.0556, 0.3161], ["O", "2i", 0.3553, 0.7684, 0.2832], ["O", "2i", 0.4684, 0.6801, 0.0787], ["O", "2i", 0.4729, 0.6347, 0.64]]}}, "values": {"formation_energy_eV_per_atom": -1.759, "energy_above_hull_meV_per_atom": 0, "cohesive_energy_eV_per_atom": 4.49, "band_gap_eV": 4.72, "gap_is_direct": false, "least_direct_gap_eV": 4.79, "density_g_per_cm3": 3.86, "volume_Å3_per_atom": 14.74, "magnetic_order": "none", "formation_energy_with_spin_orbit_eV_per_atom": -1.753, "band_gap_with_spin_orbit_eV": 4.65, "least_direct_gap_with_spin_orbit_eV": 4.72, "dimensions_of_bonding": 3, "is_polar": false, "nearest_neighbours_Å": {"S–O": 1.45, "P–O": 1.52, "Sb–O": 2.02, "Rb–O": 2.89}, "neighbours": {"Rb": "11 O at 2.89 to 3.34 Å [1 more O at 3.98 Å]", "Sb1": "6 O (3 at 2.03 to 2.05 and 3 at 2.51 to 2.85 Å) [SbO₃ trigonal pyramid; 1 more O at 3.07 Å]", "Sb2": "6 O (5 at 2.02 to 2.46 and 1 at 2.90 Å) [3 more O at 3.32 to 3.37 Å]", "P": "4 O (1 at 1.52 and 3 at 1.54 Å)", "S1 and S2": "4 O at 1.45 to 1.55 Å", "O1 and O11": "1 S at 1.50 to 1.55 Å, 1 Sb at 2.13 to 2.28 Å (S–O–Sb 114 to 124°) and 2 Rb at 3.10 to 3.28 Å", "O2, O4 and O12": "1 P at 1.54 Å, 1 Sb at 2.02 to 2.03 Å (P–O–Sb 138 to 143°) and 1 Rb at 2.99 to 3.28 Å", "O3 and O10": "1 S at 1.47 to 1.50 Å and 1 Sb at 2.21 to 2.46 Å (S–O–Sb 129 to 136°)", "O5": "1 S at 1.48 Å and 2 Sb at 2.78 and 2.85 Å", "O6": "1 S at 1.46 Å, 1 Sb at 2.90 Å (S–O–Sb 84°) and 1 Rb at 3.34 Å", "O7": "1 P at 1.52 Å and 1 Sb at 2.05 Å (P–O–Sb 160°)", "O8": "1 S at 1.45 Å and 2 Rb at 2.89 and 2.96 Å", "O9": "1 S at 1.48 Å, 1 Sb at 2.51 Å (S–O–Sb 114°) and 1 Rb at 2.95 Å"}, "shortest_distances_of_other_pairs_Å": {"Sb–S": 3.09, "Rb–S": 3.64}, "lowest_mixture_of_other_formulas": [{"formula": "RbSb(SO4)2", "space_group": "P2_1/c", "share_of_atoms": 0.667, "formation_energy_eV_per_atom": -1.614, "structure_is_by_analogy": true}, {"formula": "SbPO4", "space_group": "P2_1/m", "share_of_atoms": 0.333, "formation_energy_eV_per_atom": -2.025, "structure_is_from": "the Materials Project"}], "energy_above_that_mixture_meV_per_atom": -8}, "notes_on_the_results": {"notes": ["Through its 6 O, Sb1 shares corners with 2 Sb (Sb–O–Sb 134°), 3 P and 3 S. Through its 6 O, Sb2 shares an edge with 1 S, and corners with 1 P and 3 S. Through its 4 O, P shares corners with 4 Sb. Through its 4 O, S1 shares corners with 5 Sb. Through its 4 O, S2 shares an edge with 1 Sb, and a corner with 1 Sb. That count leaves out Rb.", "The formation energy is relative to bcc Rb, rhombohedral Sb, black P (measured enthalpies usually start from red P or else from white P, which lies higher), orthorhombic S₈ and O₂ molecules.", "The relaxed crystal is itself among the listed phases, one from the Materials Project, and the Materials Project or the COD lists a sample in its space group.", "No moments survive from a start with parallel spins.", "The band gap is indirect, from the zone-boundary point k = (0, 0.5, 0) to the zone-boundary point k = (0.5, 0, 0.5). The least direct gap lies at a point near k = (0.45, 0.17, 0.57). Here k is in the reciprocal axes of the conventional cell."]}, "run_times": {"relaxation_and_ground_state": ["The learned potential PET-MAD, first guess at the structure, which DFT may not use (36 atoms): 13 s on 4 vCPUs (AMD EPYC).", "r²SCAN single point, 2 runs (36 atoms): 21 s (24 k-points, spin-polarised) and 26 s (84 k-points) on 16 vCPUs (AMD EPYC).", "r²SCAN single point (36 atoms, 12 k-points): 24 s on 4 vCPUs (AMD EPYC).", "r²SCAN relaxation (36 atoms, 24 k-points, 11 steps): 30 s on 16 vCPUs (AMD EPYC).", "r²SCAN single point with band energies, 3 runs (36 atoms, 24 k-points): from 17 s (bands at 30 k-points) to 41 s (bands at 110 k-points) on 16 vCPUs (AMD EPYC), summing to 87 s.", "r²SCAN+SOC single point with band energies (36 atoms, 12 k-points, bands at 13 k-points): 28 s on 16 vCPUs (AMD EPYC).", "Together these used 54 vCPU-minutes."]}}